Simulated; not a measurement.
{"formula": "Sr8N4F3", "space_group": "C2/m", "property": "a calculation that gave no result", "of": {"calculation": "magnetocrystalline anisotropy", "settings": {"functional": "r2SCAN", "self-consistent": false}}, "method": {"name": "magnetocrystalline anisotropy, for the crystal as relaxed in r²SCAN", "program": "dft"}, "notes": ["The remaining notes are on the crystal's structure and ground state.", "r²SCAN can choose the wrong magnetic order, or give one to a crystal that really has none."], "caution": "The crystal's structure or ground state is in some doubt; see the notes after the results.", "structure": {"cell": {"a": 10.597, "b": 10.842, "c": 7.515, "beta": 134.79}, "sites": [["Sr", "4g", 0, 0.236, 0], ["Sr", "4h", 0, 0.2381, 0.5], ["Sr", "4i", 0.2221, 0, 0.4681], ["Sr", "4i", 0.2397, 0, 0.9905], ["N", "2a", 0, 0, 0], ["N", "2c", 0, 0, 0.5], ["N", "4e", 0.25, 0.25, 0], ["F", "2d", 0, 0.5, 0.5], ["F", "4f", 0.25, 0.25, 0.5]], "relaxed_in": "r²SCAN", "starting_structure": "a calculated one from the Alexandria database"}, "ground_state": {"method": "r²SCAN", "program": "dft", "energy_above_hull_meV_per_atom": 83, "magnetic_order": "ferromagnetic", "kind_of_order_is_decided_in_this_method": false}, "notes_on_the_results": {"notes": ["The anisotropy is not settled, since in r²SCAN the moments shrink to 0.05 μB or less, from 0.05 in the ground state.", "The remaining notes are on the crystal's structure and ground state.", "The magnetic order is undecided, since a rougher run with opposed spins, which are slight within the atomic spheres, ended near or below parallel spins and wasn't followed up.", "In r²SCAN, a gap as narrow as this crystal's is often half the real one, or less."]}, "run_times": {"this_calculation": ["r²SCAN single point with force-theorem magnetic anisotropy, stopped by an error (15 atoms, 5×5×5 k-mesh, spin-polarised): 94 s on 16 vCPUs (Intel Xeon).", "r²SCAN single point (15 atoms, 5×5×5 k-mesh, spin-polarised): 8 s on 16 vCPUs (AMD EPYC).", "Together these used 27 vCPU-minutes."]}}